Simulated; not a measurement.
{"formula": "Pd6Ag5Bi", "space_group": "Cmmm", "property": "electric field gradients and quadrupole couplings", "method": {"name": "r²SCAN", "program": "our DFT code", "known_error": "In our tests on 74 crystals, 83 quadrupole couplings of various elements lay typically 10% from the measured ones, and within 25% four times in five, though small ones can be far off."}, "notes": ["The gradients are for atoms at rest. Vzz is the tensor's principal value of largest size. A coupling is the size of eQVzz/h, for the isotope's tabulated quadrupole moment Q (Stone, IAEA, INDC(NDS)-0833, 2021, and for Bi arXiv:2503.19488). A site's number counts its element's sites in the structure's order. The gradients are calculated with harder PAW data than usual, which can change the gradients at elements other than Bi by about a tenth.", "Spin–orbit coupling is left out, which can move the gradients at and beside Bi. In our tests it moved some heavy elements' by next to nothing, and Bi's in Bi₂Se₃ by over half."], "caution": "Some of these results are doubtful; see the notes after them.", "structure": {"cell": {"a": 4.268, "b": 12.724, "c": 7.35}, "sites": [["Pd", "4k", 0, 0, 0.2527], ["Pd", "8n", 0, 0.3349, 0.2471], ["Ag", "2b", 0.5, 0, 0], ["Ag", "4i", 0, 0.1671, 0], ["Ag", "4j", 0, 0.1757, 0.5], ["Bi", "2c", 0.5, 0, 0.5]], "relaxed_in": "r²SCAN", "starting_structure": "a calculated one from the Alexandria database"}, "values": {"sites": {"Pd1": {"Vzz_1e21_V_per_m2": -5.12, "asymmetry": 0.49, "isotope": "105Pd", "quadrupole_coupling_size_MHz": 81.7, "highest_NQR_line_MHz": 23.5}, "Pd2": {"Vzz_1e21_V_per_m2": 4.4, "asymmetry": 0.25, "isotope": "105Pd", "quadrupole_coupling_size_MHz": 70.3, "highest_NQR_line_MHz": 20.8}, "Ag1": {"Vzz_1e21_V_per_m2": -1.66, "asymmetry": 0.12}, "Ag2": {"Vzz_1e21_V_per_m2": 1.18, "asymmetry": 0.41}, "Ag3": {"Vzz_1e21_V_per_m2": -2.86, "asymmetry": 0.35}, "Bi": {"Vzz_1e21_V_per_m2": -19.7, "asymmetry": 0.03, "Vzz_axis": "along c", "isotope": "209Bi", "quadrupole_coupling_size_MHz": 201, "highest_NQR_line_MHz": 33.5}}}, "ground_state": {"method": "r²SCAN", "program": "our DFT code", "energy_above_hull_meV_per_atom": 13, "magnetic_order": "none"}, "notes_on_the_results": {"notes": ["By Löwdin's projections, Bi's p orbital along the axis of Vzz holds 1.10 electrons, and the two across it 1.04 each on average. These counts move charge from anions to cations, so they compare only between sites with like neighbours, and to about 0.03 electron. In our tests an imbalance of under 0.2 electron followed the gradient poorly.", "The gradient at Pd1 and Pd2 is what is left of large parts that cancel. In our repeats of gradients over 0.3 × 10²¹ V/m² that passed our other checks, our DFT code's and VASP's sizes differed by over a quarter at 3 of 36 sites of Pd and 12 of 55 of Pt.", "At Pd1, Pd2, Ag1, Ag2 and Ag3, a coarser mesh of k-points may change the gradient by up to a quarter, or by 0.04 × 10²¹ V/m² where it is small.", "The remaining notes are on the crystal's structure and ground state.", "Another structure of this formula, one from Alexandria in space group Immm, lies 6 meV per atom below the crystal."]}, "run_times": {"this_property": ["Our DFT code, r²SCAN single point with electric field gradients (12 atoms, 900 k-points, 800 eV cutoff): 95 s on 16 vCPUs (Intel Xeon).", "Our DFT code, r²SCAN single point with electric field gradients (12 atoms, 432 k-points, 800 eV cutoff): 2.3 min on 4 vCPUs (Intel Xeon).", "Our DFT code, r²SCAN single point (12 atoms, 432 k-points): 1.8 min on 4 vCPUs (Intel Xeon).", "Together these used 42 vCPU-minutes."]}}